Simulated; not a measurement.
{"formula": "La3CoCu", "space_group": "P-1", "property": "magnetic ground state among collinear orders", "method": {"name": "r²SCAN", "program": "dft", "known_error": "On metals of V to Ni other than oxides and halides in our tests, it told rightly whether a magnet has a net moment or is an antiferromagnet in 82 of 96, made strong magnets' net moments 14% too large on average, and gave moments to 13 of 22 that have no magnetic order. Its competing phases and elements may have used any of our builds. Put on one zero, their energies agreed within 0.13 meV per atom in nine of ten, but about one magnetic run in fifty ended in another state."}, "notes": ["r²SCAN puts the magnetic metals Cr, Fe and Co too low in energy beside many of their compounds, so one that has been made can seem unstable, most of all where that element is among its competing phases."], "values": {"magnetic_order": "none", "kind_of_order_is_decided_in_this_method": true, "net_moment_μB_per_formula_unit": 0.0}, "structure": {"cell": {"a": 6.465, "b": 6.263, "c": 7.709, "alpha": 88.36, "beta": 73.94, "gamma": 65.63}, "sites": [["La", "2i", -0.0229, 0.0423, 0.2812], ["La", "2i", 0.3254, 0.2346, 0.8464], ["La", "2i", 0.3345, 0.4217, 0.3608], ["Co", "2i", 0.3685, 0.9123, 0.4739], ["Cu", "2i", 0.3162, 0.6828, 0.9897]], "relaxed_in": "r²SCAN", "starting_structure": "a calculated one from the Alexandria database"}, "ground_state": {"method": "r²SCAN", "program": "dft", "energy_above_hull_meV_per_atom": 65}, "notes_on_the_results": {"notes": ["No lower state came from starting with parallel or opposed spins."]}}